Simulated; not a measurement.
{"formula": "NiCO4", "space_group": "P2_1", "property": "piezoelectric response", "method": {"name": "r²SCAN+U (U = 2.4 eV on Ni), from the Berry phases and stresses of strained cells, the Born charges and the vibrations at Γ, at 0 K, with those charges from Berry phases, and with the electronic permittivity in HSE06, in its magnetic order", "program": "dft", "known_error": "In our tests of r²SCAN on three crystals like wurtzite, d₃₃ was 2 to 20% from the measured one, and a soft crystal's coefficients, or those whose electrons' and atoms' parts largely cancel, can be much further off; none of those tests was on a magnet."}, "notes": ["Perturbation theory here doesn't take r²SCAN with spin, so the electronic permittivity, on which k² and g rest in part, is HSE06's. In our tests HSE06's electronic permittivity was 5% below the measured one in MnO, and 7 to 25% below PBEsol+U's in four oxides.", "The coefficients are the independent ones of one domain, in Voigt's notation, with x along a and y in the plane of a and b. e is for a held strain, and d for a free crystal. Both change sign in the inverted crystal.", "The remaining notes are on the crystal's structure and ground state.", "In our tests on oxides, the gap in r²SCAN with a U missed measured ones by 0.5 eV on average, and was about as often too wide as too narrow.", "r²SCAN+U can choose the wrong magnetic order, or give one to a crystal that really has none."], "caution": "Some of these results are doubtful; see the notes after them.", "structure": {"cell": {"a": 3.093, "b": 8.851, "c": 9.189, "beta": 90.71}, "sites": [["Ni", "2a", 0.109, 0, 0.3778], ["Ni", "2a", 0.1116, 0.8595, 0.8722], ["C", "2a", 0.3029, 0.3209, 0.4055], ["C", "2a", 0.3064, 0.5303, 0.9024], ["O", "2a", 0.0515, 0.7164, 0.2334], ["O", "2a", 0.1187, 0.2068, 0.4572], ["O", "2a", 0.1302, 0.6488, 0.946], ["O", "2a", 0.1356, 0.0982, 0.7537], ["O", "2a", 0.3783, 0.4195, 0.9931], ["O", "2a", 0.3791, 0.4373, 0.4884], ["O", "2a", 0.3902, 0.3306, 0.268], ["O", "2a", 0.391, 0.5068, 0.7654]], "relaxed_in": "r²SCAN+U (U = 2.4 eV on Ni)", "starting_structure": "a calculated one from the Alexandria database"}, "values": {"largest_longitudinal_e_C_per_m2": 0.1, "largest_longitudinal_d_pC_per_N": 1.1, "largest_shear_d_pC_per_N": 2.5, "size_of_hydrostatic_d_pC_per_N": 1.2, "largest_longitudinal_g_mV_m_per_N": 22.9, "largest_thickness_coupling_k2_percent": 0.2, "largest_shear_thickness_coupling_k2_percent": 0.3, "largest_clamped_film_e31f_C_per_m2": 0.21, "largest_harvesting_figure_GPa": 0.6, "e_C_per_m2": {"e14": 0.0, "e16": -0.06, "e21": -0.13, "e22": -0.03, "e23": -0.21, "e25": 0.02, "e34": -0.01, "e36": -0.01}, "d_pC_per_N": {"d14": -0.2, "d16": -2.5, "d21": -0.6, "d22": 0.5, "d23": -1.0, "d25": 0.3, "d34": -0.3, "d36": -0.3}, "elastic_constants_GPa": {"C11": 149, "C12": 41.1, "C13": 53.2, "C22": 95.1, "C23": 47.9, "C33": 196, "C44": 32.2, "C55": 28.2, "C66": 22.4, "C15": 0.3, "C25": 9.3, "C35": -7.0, "C46": -1.3}}, "ground_state": {"method": "r²SCAN+U", "program": "dft", "energy_above_hull_meV_per_atom": 106, "magnetic_order": "ferrimagnetic"}, "notes_on_the_results": {"notes": ["The longitudinal e is largest in size along (x, y, z) = (−0.62, −0.62, 0.49), at +0.10 C/m². Of that, −0.04 comes from the electrons with the atoms held, and +0.14 from the atoms' shifts, to which the vibration at 267 cm⁻¹ (53% O and 41% Ni, by kinetic energy) gives +0.08.", "A plate's most nearly longitudinal thickness vibration has a coupling k² of up to 0.2%, with the plate's normal along (x, y, z) = (−0.65, −0.65, 0.38). Along it, the static permittivity with the cell held is 6.3, and the stiffness against stretching is 106 GPa. A shear thickness vibration's k² is up to 0.3%, with the normal along (x, y, z) = (1.00, 0.00, 0.09). Its motion is along (x, y, z) = (0.00, 1.00, 0.00), with an e of 0.06 C/m² in size and a stiffness at zero field of 22.3 GPa. The static permittivity along that normal is 4.7.", "In a film that its substrate holds in the plane, the transverse coefficient e₃₁,f, which is the charge on its faces for a stretch in the plane, is up to 0.21 C/m² in size, with the film's normal along b. With that normal, e₃₁,f is −0.21 C/m² for a stretch along (x, y, z) = (−0.25, 0.00, 0.97), against −0.11 for one across that. Of the −0.21, +0.04 comes from the electrons with the atoms held, and −0.25 from the atoms' shifts, to which the vibration at 58 cm⁻¹ (84% O and 15% Ni, by kinetic energy) gives −0.17. The harvesting figure e₃₁,f²/ε is up to 0.60 GPa, with the normal along b, where the film's relative permittivity is 8.0.", "In size, the largest longitudinal d is 1.1 pC/N, along (x, y, z) = (0.84, 0.54, 0.05). The largest voltage coefficient g of a plate with electrodes on its faces, which is d over the free crystal's permittivity, both along its normal, is 22.9 mV m/N, along (x, y, z) = (0.88, 0.48, 0.00). The largest shear coefficient of any cut is 2.5 pC/N in size, with the field along (x, y, z) = (0.99, 0.00, 0.12), and the shear in a plane that contains the field. The hydrostatic coefficient, which is the polarisation that an equal pressure on all sides gives, is 1.2 pC/N in size. For a field along the polar axis, in whichever sense gives the larger result, the least of the three principal strain coefficients is −0.5 pC/N. That is no further from zero than its error of 0.8 pC/N, so its sign isn't settled.", "For comparison, the crystal was relaxed again and calculated wholly in PBEsol, with a U of 6.2 eV on Ni. Its volume there is 0.2% larger. Its gap on the k-mesh is then 1.33 eV. That gives a largest longitudinal e of 0.11 C/m² and d of 2.1 pC/N. That relaxation, and any run in PBEsol with phonons or Berry phases, count in this record's times, but not in its values.", "The remaining notes are on the crystal's structure and ground state.", "The crystal's relaxation began in space group P2_1/c with 24 atoms in the primitive cell, and didn't keep that symmetry.", "The crystal holds O₂ or O₃ units that are hardly reduced. They gain from oxygen's fitted energy without having reacted, so it looks more stable than it is."]}, "run_times": {"this_property": ["r²SCAN+U finite-difference Γ-point phonons with their ground state (24 atoms, 56 k-points, spin-polarised): 11 min on 16 vCPUs (AMD EPYC).", "r²SCAN+U single point with Berry-phase polarisation, 82 runs (24 atoms, spin-polarised): from 29 s to 2.3 min (both of those: 160 k-points) on 16 vCPUs, summing to 88 min.", "HSE06 single point (24 atoms, 20 k-points, spin-polarised): 90 s on 16 vCPUs (Intel Xeon).", "HSE06 DFPT permittivity and Born charges with their ground state (24 atoms, 20 k-points, further k-points of its own for the field's response, spin-polarised): 10 min on 32 vCPUs (Intel Xeon).", "PBEsol+U single point (24 atoms, 40 k-points, spin-polarised): 45 s on 4 vCPUs (Intel Xeon).", "PBEsol+U single point (24 atoms, 144 k-points, spin-polarised): 21 s on 16 vCPUs (Intel Xeon).", "PBEsol+U relaxation (24 atoms, 40 k-points, spin-polarised, 9 steps): 21 s on 16 vCPUs (AMD EPYC).", "PBEsol+U single point with band energies, 2 runs (24 atoms, 144 k-points, spin-polarised): 32 s (bands at 92 k-points) and 47 s (bands at 32 k-points) on 16 vCPUs.", "PBEsol+U DFPT Γ-point phonons, permittivity and Born charges with their ground state (24 atoms, 90 k-points, further k-points of its own for the field's response, spin-polarised): 3.6 min on 16 vCPUs (AMD EPYC).", "PBEsol+U single point with Berry-phase polarisation, 9 runs (24 atoms, 176 k-points, spin-polarised): 26 to 82 s each on 16 vCPUs, summing to 7.7 min.", "Together these used 36 vCPU-hours."]}}